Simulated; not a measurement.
{"material": "amorphous Hf₇₁Al₁₉Zr₁₀ oxide", "nominal_atomic_percent": {"Al": 6.54, "Hf": 24.44, "O": 65.58, "Zr": 3.44}, "how_its_cells_were_made": "The learned potential PET-MAD-S 1.6 cooled 6 melts of about 99 atoms (starting temperature 4000 to 4400 K) at 88 to 97 K/ps, with its pressure corrected to DFT's, to 45% of their starting temperature, and then to 300 K in a few ps. VASP, in r²SCAN+rVV10 without spin, then relaxed each glass's atoms and volume at 0 K. Springs kept the hot anions from pairing. So fast a quench leaves more disorder than a real glass has, and the composition may really crystallise or unmix.", "cell": "Number 6 of 6. One cell's values scatter about the glass's.", "atoms_in_the_cell": {"Al": 6, "Hf": 24, "O": 65, "Zr": 4}, "structure": {"method": "A learned potential's quench, last relaxed in r²SCAN+rVV10 by our DFT code.", "cubic_cell_side_angstrom": 10.74, "positions_angstrom": {"Al": [[2.99, 9.26, 3.81], [9.6, 3.35, 3.07], [8.49, 2.78, 0.24], [7.62, 5.17, 2.11], [4.01, 9.2, 0.34], [0.99, 8.45, 5.36]], "Hf": [[9.15, 8.34, 1.25], [0.24, 4.05, 9.31], [7.0, 8.48, 8.6], [5.1, 5.65, 8.02], [2.55, 0.94, 5.77], [8.51, 8.44, 5.55], [6.63, 0.12, 0.18], [5.31, 9.97, 5.56], [3.04, 8.27, 7.98], [2.04, 3.82, 1.53], [9.09, 0.84, 8.47], [0.25, 6.03, 3.58], [5.9, 2.42, 7.32], [0.3, 1.02, 1.12], [3.22, 0.95, 9.51], [8.8, 10.62, 3.36], [10.37, 8.06, 8.51], [3.56, 0.9, 2.14], [2.75, 4.55, 6.29], [5.59, 6.63, 0.28], [10.55, 3.3, 6.19], [4.95, 3.44, 3.98], [8.22, 5.33, 8.42], [5.32, 3.43, 10.46]], "O": [[1.28, 4.11, 7.6], [3.78, 0.16, 4.1], [5.07, 7.76, 8.28], [6.81, 10.06, 4.13], [4.51, 5.27, 9.94], [3.2, 9.49, 2.02], [5.2, 6.92, 2.26], [4.28, 3.88, 7.43], [10.67, 7.12, 1.6], [7.58, 6.96, 1.56], [3.56, 9.43, 6.49], [9.33, 10.21, 5.17], [3.79, 4.37, 2.54], [2.42, 1.11, 7.77], [6.81, 9.19, 6.69], [10.23, 10.0, 1.83], [4.65, 0.2, 0.55], [1.37, 8.08, 9.58], [10.31, 2.39, 8.06], [10.3, 7.47, 5.04], [1.82, 1.88, 2.36], [7.71, 1.66, 7.39], [8.97, 8.43, 10.03], [6.75, 5.7, 6.88], [4.92, 0.97, 6.34], [7.32, 10.41, 9.15], [1.9, 0.36, 0.21], [6.48, 3.99, 8.76], [8.61, 3.76, 1.67], [3.32, 2.82, 5.15], [5.05, 1.77, 9.13], [3.57, 7.46, 0.3], [8.93, 3.89, 9.71], [4.62, 8.41, 4.18], [5.11, 1.96, 2.71], [9.67, 1.61, 2.66], [7.18, 7.11, 4.69], [3.22, 6.29, 7.35], [0.53, 2.85, 0.21], [1.16, 8.19, 7.06], [6.38, 4.8, 0.83], [1.59, 9.97, 4.76], [6.31, 3.36, 5.55], [0.85, 1.84, 5.48], [9.92, 9.93, 7.93], [8.6, 7.52, 7.49], [9.26, 1.19, 10.55], [9.08, 3.24, 4.74], [6.94, 6.57, 9.45], [10.19, 5.97, 9.03], [4.17, 5.33, 4.96], [1.67, 5.02, 10.54], [5.82, 8.75, 10.73], [2.0, 5.95, 2.27], [6.86, 2.13, 0.31], [3.54, 9.69, 9.39], [0.39, 4.13, 2.69], [9.03, 5.46, 3.46], [9.11, 4.73, 6.75], [6.54, 4.68, 3.44], [7.55, 9.94, 1.65], [0.98, 4.9, 5.14], [8.7, 8.54, 3.32], [2.09, 7.59, 4.17], [3.47, 2.65, 0.32]], "Zr": [[7.66, 4.9, 5.18], [1.63, 6.88, 0.41], [3.68, 6.37, 3.41], [6.58, 8.19, 3.14]]}}, "density": {"method": "The volume that VASP's r²SCAN+rVV10 gave after the learned potential's quench.", "known_error": "It was 4% from the measured density (root mean square) in 45 oxide glasses and dense films.", "g_per_cm3": 7.84}, "thermal_conductivity": {"method": "Calculated by the harmonic theory of Allen and Feldman, in r²SCAN+rVV10 without spin, by our plane-wave PAW DFT code. That relaxed the cell's atoms again at its volume, to 0.003 eV/Å, and found its force constants by perturbation theory, at 500 eV and Γ. They were interpolated to 4×4×4 wavevectors, with the long-ranged forces of the Born charges. A mode's diffusivity sums its couplings to the others by the heat flux, and we gave that sum's delta function a Gaussian's standard deviation of 1.2 meV, which is four spacings of the lower half of the modes. The modes have Bose–Einstein statistics, and the structure is frozen at every temperature. Anharmonicity, the long free paths of sound waves, any electrons' heat and a film's interfaces are left out.", "known_error": "It usually reads low, and it failed its check on films. For about 55 bulk oxide glasses at room temperature, it gave a median 0.8 of the measured value, and 0.65 to 1.1 for eight in ten. About a quarter of those were measured as diffusivities, which we multiplied by our own heat capacities. For 19 oxide and nitride films the median was 0.8 too, but that range was 0.5 to 1.6, and it predicted the changes between one laboratory's films no better than assuming none. In–Zn and In–Ga–Zn oxides read 0.45 to 0.75, and no oxide of Hf or Zr could be checked. Other temperatures are nearly unchecked, and the cold values can be much lower still, as Si₃N₄'s was at 100 K.", "at_300_k_w_per_m_k": 0.817, "along_x_y_and_z_at_300_k_w_per_m_k": [0.841, 0.795, 0.815], "by_temperature_w_per_m_k": {"100 K": 0.394, "150 K": 0.547, "200 K": 0.664, "250 K": 0.752, "300 K": 0.817, "400 K": 0.9, "500 K": 0.947, "600 K": 0.976}}, "dielectric_response": {"method": "Perturbation theory in r²SCAN+rVV10 by our DFT code, on a shifted 2×2×2 mesh, with the ions' part from the harmonic modes at Γ. One soft mode can dominate that part in a cell.", "known_error": "These weren't themselves checked against measurements. In 356 oxide cells both constants were a median 2% above those of a method in VASP, whose static constant erred by about 25% against measured oxides. That one was 1.6 to 1.8 times too high for five of nine films with much La or Zr, and only 0.4 to 0.6 of the four highest measured constants, those of Nb₂O₅, SrTa₂O₆, LaLuO₃ and a bismuth borate.", "electronic_dielectric_constant": 4.06, "static_dielectric_constant": 16.2, "mean_born_charges_e": {"Al": 2.99, "Hf": 4.95, "O": -2.4, "Zr": 4.85}}, "run_times": ["r²SCAN+rVV10 relaxation, perturbation theory with a field and Allen–Feldman sums in our DFT code (99 atoms): 771 s on 16 vCPUs (AMD EPYC)."]}